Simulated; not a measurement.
{"formula": "SrBeGeO4", "space_group": "I-4", "property": "relaxed structure and formation energy", "method": {"name": "r²SCAN", "program": "dft", "known_error": "On oxides and halides in our tests, it missed measured formation enthalpies by 0.07 eV per atom and volumes by 1% on average. Its competing phases and elements may have used any of our builds. Put on one zero, their energies agreed within 0.13 meV per atom in nine of ten, but about one magnetic run in fifty ended in another state."}, "notes": ["A learned potential took the relaxation's first steps, and DFT finished it. No distortion of lower symmetry was looked for, except any that an order of spins or orbitals brings, so the crystal may be unstable against one.", "The hull is built from a list of measured and predicted phases of these elements, in the same method. Most of those were relaxed by a learned potential and then loosely by DFT, which in a few left the potential's cell as it was.", "The formation energy is relative to fcc Sr (ferromagnetic in r²SCAN, unlike the real metal; the moments lower that metal by about 8 meV per Sr atom), hcp Be, diamond Ge and O₂ molecules.", "Our list of phases has no other structure of this formula, so none was compared.", "The gap in r²SCAN is typically 20 to 30% too narrow, by our tests."], "structure": {"cell": {"a": 5.146, "c": 7.005}, "sites": [["Sr", "2a", 0, 0, 0], ["Be", "2c", 0, 0.5, 0.25], ["Ge", "2b", 0, 0, 0.5], ["O", "8g", 0.1287, 0.2521, 0.361]], "relaxed_in": "r²SCAN", "before_relaxation": {"source": "a calculated one from the Alexandria database", "space_group": "I-4", "cell": {"a": 5.187, "c": 7.105}, "sites": [["Sr", "2a", 0, 0, 0], ["Be", "2c", 0, 0.5, 0.25], ["Ge", "2b", 0, 0, 0.5], ["O", "8g", 0.1289, 0.2533, 0.3615]]}}, "values": {"formation_energy_eV_per_atom": -2.641, "energy_above_hull_meV_per_atom": 18, "cohesive_energy_eV_per_atom": 5.62, "band_gap_eV": 5.09, "gap_is_direct": false, "least_direct_gap_eV": 5.11, "density_g_per_cm3": 4.18, "volume_Å3_per_atom": 13.25, "magnetic_order": "none", "dimensions_of_bonding": 3, "is_polar": false, "nearest_neighbours_Å": {"Be–O": 1.63, "Ge–O": 1.75, "Sr–O": 2.5}, "neighbours": {"Sr": "8 O (4 at 2.50 and 4 at 2.92 Å)", "Be": "4 O at 1.63 Å [BeO₄ tetrahedron, angles 103 to 123°]", "Ge": "4 O at 1.75 Å [GeO₄ tetrahedron]", "O": "1 Be at 1.63 Å, 1 Ge at 1.75 Å and 2 Sr at 2.50 and 2.92 Å"}, "shortest_distances_of_other_pairs_Å": {"Sr–Be": 3.11, "Be–Ge": 3.11, "Sr–Ge": 3.5}, "lowest_mixture_of_other_formulas": [{"formula": "Sr2BeGe2O7", "space_group": "P-42_1m", "share_of_atoms": 0.857, "formation_energy_eV_per_atom": -2.606, "structure_is_by_analogy": true}, {"formula": "BeO", "space_group": "P6_3mc", "share_of_atoms": 0.143, "formation_energy_eV_per_atom": -2.978, "structure_is_from": "the Materials Project"}], "energy_above_that_mixture_meV_per_atom": 18}, "notes_on_the_results": {"notes": ["Through its 8 O, Sr shares edges with 4 Be and 2 Ge, and corners with 8 Sr and 4 Ge. Through its 4 O, Be shares edges with 4 Sr, and corners with 4 Ge. Through its 4 O, Ge shares edges with 2 Sr, and corners with 4 Sr and 4 Be.", "No moments survive from a start with parallel spins.", "The band gap is indirect, from a point near k = (0.13, 0.12, 0) to Γ. At their nearest, the two edges' k-points lie 0.22 Å⁻¹ apart. The least direct gap lies at Γ. Here k is in the reciprocal axes of the conventional cell."]}, "run_times": {"relaxation_and_ground_state": ["The learned potential PET-MAD, first guess at the structure, which DFT may not use (7 atoms): 11 s on 4 vCPUs (AMD EPYC).", "r²SCAN single point, 2 runs (7 atoms): 11 s (5×5×5 k-mesh, spin-polarised) and 13 s (432 k-points) on 4 vCPUs (Intel Xeon).", "r²SCAN relaxation (7 atoms, 5×5×5 k-mesh, 6 steps): 9 s on 4 vCPUs (Intel Xeon).", "r²SCAN single point with band energies, 2 runs (7 atoms, 5×5×5 k-mesh): 6 s (bands at 13 k-points) and 14 s (bands at 79 k-points) on 4 vCPUs (Intel Xeon).", "Together these used 4.3 vCPU-minutes."]}}